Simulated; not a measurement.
{"formula": "K2B2Se3O10", "space_group": "Pnma", "property": "Bader charges", "method": {"name": "r²SCAN, with Bader's analysis of the density", "program": "our DFT code", "known_error": "In our tests on over 100 crystals, our DFT code's and VASP's mean charges of an element differed by 0.01 e in the median, and by about 0.3 e at most, in perchlorates, where our DFT code's match a calculation with all the electrons."}, "notes": ["Sites are numbered by element in the order of the structure's list, and are given only where an element's atoms differ by 0.05 e or more.", "A Bader charge is not an oxidation state: in a salt it's usually smaller, and in an alloy it also counts how the atoms share the space.", "Our own script averages the atoms' charges, and gives any maximum of the density on a bond between two like atoms of a non-metal or metalloid to those atoms.", "The remaining notes are on the crystal's structure and ground state.", "The gap in r²SCAN is typically 20 to 30% too narrow, by our tests."], "values": {"mean_charges_e": {"K": 0.89, "B": 2.44, "Se": 2.06, "O": -1.28}, "charges_of_unlike_sites_e": {"O1": -1.12, "O2": -1.65, "O3": -1.3, "O4": -1.29, "O5": -1.3, "O6": -1.15}, "mean_basin_volumes_Å3": {"K": 20.3, "B": 1.2, "Se": 17.3, "O": 16.6}}, "structure": {"cell": {"a": 14.445, "b": 15.657, "c": 4.702}, "sites": [["K", "8d", 0.1365, 0.0514, 0.2384], ["B", "8d", 0.012, 0.6678, 0.2759], ["Se", "4c", 0.1637, 0.25, 0.7467], ["Se", "8d", 0.1153, 0.6385, 0.7767], ["O", "4c", 0.1821, 0.25, 0.4031], ["O", "4c", 0.4469, 0.25, 0.7527], ["O", "8d", 0.0155, 0.6293, 0.5657], ["O", "8d", 0.0609, 0.6047, 0.0898], ["O", "8d", 0.0879, 0.164, 0.8064], ["O", "8d", 0.1748, 0.5518, 0.7061]], "relaxed_in": "r²SCAN", "starting_structure": "a calculated one from the Materials Project"}, "ground_state": {"method": "r²SCAN", "program": "our DFT code", "energy_above_hull_meV_per_atom": 0, "magnetic_order": "none"}, "notes_on_the_results": {"notes": ["The basins leave out 2% of the cell, where the density is under 0.001 electrons per bohr³."]}, "run_times": {"this_property": ["Our DFT code, r²SCAN single point with Bader charges (68 atoms, 40 k-points): 80 s on 16 vCPUs (Intel Xeon)."]}}